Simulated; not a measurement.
{"step": "a step that breaks In2–O79, In8–O239, In17–O225, In21–O225, In38–O90, In46–O225 and H251–H252 and forms In2–O216, In8–O64, In13–O90, In17–H251, In21–H251, In35–O101, In38–O225, In48–O122 and O225–H252, which the search gave in place of In–O + H₂ → In–H + H–O", "site": "one of the stack's own In–O bonds", "place": "0.5 Å into the amorphous In₂O₃ from interface 1, amorphous In₂O₃ under amorphous HfO₂", "stack": "amorphous HfO₂ on amorphous In₂O₃", "model": "The clean cell has 250 atoms and is 11.0 × 11.0 Å in the plane. It repeats 14 Å of amorphous In₂O₃ and 12 Å of amorphous HfO₂, with no vacuum. The periodic stack has 14 Å of amorphous In₂O₃ and 12 Å of amorphous HfO₂, with two abrupt interfaces and no hydrogen. Both glasses were melted and quenched together, with walls to keep their cations from mixing, on the learned potential NEP89, and then annealed on the learned potential PET-MAD, while a restraint kept the layers from polarising along the normal. This one was chosen from 8 that r²SCAN relaxed, by their energies, gaps, built-in fields and odd coordinations. r²SCAN aged it by keeping whichever of 420 local disturbances lowered it without ordering the glass further, and relaxed its atoms and its period at a fixed area. It is one model of many possible local structures.", "method": "Plane-wave PAW DFT in our DFT code, with waves that fade out about a cutoff of 510 eV and end at 561, the one k-point (¼, ¼, ¼) and 0.01 eV of Gaussian smearing. A model of springs sketched routes for this step, with its possible partners and the sides from which they meet. PET-MAD and another learned potential followed those, and proposed 4 routes. The meta-GGA r²SCAN took a single point at each one's top, and relaxed the ends of each, with all atoms free in a fixed lattice. It ran a climbing-image nudged elastic band of five inner images on 2 of them, and the one with about the lowest top is given, with a preference for the named bonds and for low ends. The screened hybrid HSE06 then relaxed that route's ends and band again. The values in the double range-separated hybrid HISS are single points on HSE06's structures. The values in r²SCAN+rVV10 and the GGA RPBE are single points on r²SCAN's structures. The periodic images of each stage's fitted dipole are removed by this study's own model of layered dielectrics. Every functional's start, top and end were solved with a search for lower electronic states. This is one step at one site of one model, and another mechanism can be lower. The energies have no vibrations, tunnelling or temperature.", "known_errors": "Against 10 measured activation energies of H₂'s reaction with dangling bonds and of the H's loss, with zero-point terms, HSE06 was 0.35 eV off on average (16% of their size). That missed our marks, but beat predicting no change between like cases. The others' mean misses were: HISS 0.36 eV (17%), r²SCAN 0.39 eV (18%). At the Si and Ge of a channel, its barriers counted from H₂ in the gas were on average 0.33 eV too low (21%), and its energies to free an H atom 0.48 eV too high (18%). Some of the measured barriers count from H₂ dissolved in the oxide, which could move that first error by 0.1 eV (6%) either way. Those are all in Si, SiGe, SiC or SiO₂, and no other material's, passivant's or step's energy was checked. In 162 cases drawn at random, a wider search from another seed found a top over 0.1 eV lower in r²SCAN for 11, by up to 1.05 eV (65% of its barrier). In 124 cases, VASP's r²SCAN barrier on the same structures differed by 0.01 eV on average (0.9%).", "notes": ["The path was begun for the named step, so a more direct one between these ends can be much lower.", "In HSE06 and r²SCAN the step between the relaxed ends differs from its name, as O225–H252 also forms and O126–H252 is parted at both ends.", "In HSE06 and r²SCAN no part of the molecule ends on the bond's own O126.", "In HSE06 an atom over 5 Å away moves by over 0.4 Å between the ends, so the energies may include a change in the stack itself.", "The two paths differ in whether In21–O225, In38–O90, In13–O90 and In35–O101 change, so some of the functionals' spread may come from that."], "conventions": "The reaction energy is the end's less the start's. Each is this route's own local minimum, with the reactants or the products side by side, and their lowest form can lie well under it. Atoms keep their numbers in the clean stack, but for added ones and the site's own H, which follow those, and z runs across the layers. Each near atom is given in one periodic image, so a bond may cross the cell's edge. An IAO charge is an atom's charge in our DFT code's intrinsic atomic orbitals.", "bonds_in_HSE06": {"broken": ["In2–O79", "In8–O239", "In17–O225", "In21–O225", "In38–O90", "In46–O225", "H251–H252"], "formed": ["In2–O216", "In8–O64", "In13–O90", "In17–H251", "In21–H251", "In35–O101", "In38–O225", "In48–O122", "O225–H252"]}, "barrier_eV": {"HSE06": 0.87, "HISS": 0.94, "r²SCAN": 0.84, "r²SCAN+rVV10": 0.84, "RPBE": 0.89}, "reverse_barrier_eV": {"HSE06": 1.72, "HISS": 1.88, "r²SCAN": 1.51, "r²SCAN+rVV10": 1.5, "RPBE": 1.21}, "reaction_energy_eV": {"HSE06": -0.85, "HISS": -0.94, "r²SCAN": -0.67, "r²SCAN+rVV10": -0.66, "RPBE": -0.31}, "eV over the neutral site alone and H₂ in the gas": {"start": {"HSE06": 1.14, "HISS": 1.06, "r²SCAN": 1.11, "r²SCAN+rVV10": 0.98, "RPBE": 1.55}, "top": {"HSE06": 2.01, "HISS": 2.0, "r²SCAN": 1.94, "r²SCAN+rVV10": 1.82, "RPBE": 2.44}, "end": {"HSE06": 0.29, "HISS": 0.12, "r²SCAN": 0.43, "r²SCAN+rVV10": 0.32, "RPBE": 1.24}}, "agreement_of_the_functionals": {"spread_of_the_barrier": "0.10 eV, or 11% of HSE06's barrier", "all_give_the_reaction_energy_one_sign": true}, "paths": {"HSE06": {"distance_along_it_angstrom": [0.0, 0.82, 1.82, 3.45, 4.82, 6.35, 7.92], "uncorrected_energy_eV": [0.0, 0.12, 0.32, 0.87, 0.0, -0.64, -0.84], "lengths_angstrom": {"In2–O79": [2.34, 2.34, 2.34, 2.33, 2.34, 2.42, 3.17], "In2–O216": [2.83, 2.82, 2.8, 2.8, 2.83, 2.85, 2.3], "In8–O64": [3.41, 3.4, 3.44, 3.46, 3.38, 3.02, 2.27], "In8–O239": [2.38, 2.38, 2.34, 2.31, 2.35, 2.65, 3.17], "In13–O90": [2.93, 2.93, 2.91, 2.86, 2.95, 2.27, 2.18], "In17–O126": [2.29, 2.29, 2.29, 2.48, 2.47, 2.42, 2.49], "In17–O225": [2.17, 2.18, 2.25, 2.27, 2.22, 2.93, 3.05], "In17–H251": [2.39, 2.69, 2.64, 2.3, 2.08, 1.98, 1.93], "In21–O225": [2.13, 2.14, 2.13, 2.18, 2.18, 2.37, 2.5], "In21–H251": [3.13, 2.6, 2.43, 1.97, 2.04, 1.92, 1.85], "In35–O101": [2.94, 2.93, 2.93, 2.93, 2.92, 2.92, 2.48], "In38–O90": [2.1, 2.1, 2.1, 2.12, 2.13, 2.37, 2.6], "In38–O225": [3.38, 3.37, 3.34, 3.38, 3.23, 2.2, 2.09], "In46–O225": [2.38, 2.39, 2.37, 2.3, 2.67, 3.68, 3.9], "In48–O122": [2.75, 2.75, 2.74, 2.72, 2.65, 2.47, 2.4], "O126–H252": [3.12, 3.06, 2.41, 1.31, 0.99, 1.54, 1.55], "O225–H252": [2.78, 2.41, 2.23, 2.27, 1.74, 1.0, 1.0], "H251–H252": [0.75, 0.74, 0.74, 0.92, 2.38, 2.17, 2.08]}}, "r²SCAN": {"distance_along_it_angstrom": [0.0, 1.03, 2.17, 3.4, 4.73, 6.07, 7.45], "uncorrected_energy_eV": [0.0, 0.18, 0.52, 0.83, 0.11, -0.52, -0.66], "lengths_angstrom": {"In2–O79": [2.37, 2.37, 2.36, 2.36, 2.38, 2.53, 3.04], "In2–O216": [2.76, 2.73, 2.73, 2.72, 2.72, 2.6, 2.33], "In8–O64": [3.44, 3.47, 3.5, 3.51, 3.45, 3.12, 2.31], "In8–O239": [2.38, 2.35, 2.33, 2.32, 2.35, 2.57, 3.14], "In17–O126": [2.43, 2.37, 2.42, 2.66, 2.61, 2.41, 2.54], "In17–O225": [2.17, 2.22, 2.28, 2.25, 2.25, 2.93, 3.02], "In17–H251": [2.41, 2.73, 2.49, 2.32, 2.12, 1.98, 1.93], "In21–H251": [3.1, 2.58, 2.25, 2.0, 1.96, 1.9, 1.85], "In38–O225": [3.23, 3.24, 3.21, 3.3, 3.06, 2.2, 2.11], "In46–O225": [2.46, 2.42, 2.4, 2.34, 2.8, 3.67, 3.83], "In48–O122": [2.74, 2.75, 2.75, 2.73, 2.67, 2.52, 2.44], "O126–H252": [3.25, 2.84, 2.09, 1.34, 1.01, 1.55, 1.55], "O225–H252": [2.83, 2.35, 2.17, 2.28, 1.6, 1.0, 1.0], "H251–H252": [0.75, 0.74, 0.75, 0.88, 2.23, 2.16, 2.08]}}}, "hydrogen's_vibrations_in_r²SCAN": {"moving_atoms_with_all_others_held": ["H251", "H252"], "harmonic_modes_per_cm": {"start": [496, 552, 713, 762, 869, 4196], "top": ["301i", 837, 1075, 1376, 1569, 2264], "end": [720, 900, 1125, 1243, 1569, 2832], "H₂ in the gas": [4437]}, "zero_point_energy_to_add_eV": {"barrier": {"H": -0.029, "D": -0.02}, "top_over_H₂_in_the_gas": {"H": 0.17, "D": 0.12}, "reverse_barrier": {"H": -0.078, "D": -0.055}, "reaction_energy": {"H": 0.049, "D": 0.035}}}, "rates": {"about": "Estimates as (kT/h) exp(−barrier/kT), with any zero-point term above, and with no entropy or tunnelling. They are for atoms that already lie as at that end, so the supply of a reactant isn't in them. A barrier under 0.15 eV has none, nor has a path with no top between its ends, or an end that is held or that lies over a dip. The isotope ratio is from the harmonic partition functions of the modes above. An error of 0.1 eV is a factor of 18 at 125 °C, and of 6 at 400 °C.", "forward at 125 °C": {"log10_per_second": {"HSE06": 2.3, "HISS": 1.4, "r²SCAN": 2.7, "r²SCAN+rVV10": 2.7, "RPBE": 2.0}, "spread_in_decades": 1.3, "rate_over_that_with_D_for_every_moving_H": 1.9}, "forward at 400 °C": {"log10_per_second": {"HSE06": 6.9, "HISS": 6.3, "r²SCAN": 7.1, "r²SCAN+rVV10": 7.1, "RPBE": 6.7}, "spread_in_decades": 0.8, "rate_over_that_with_D_for_every_moving_H": 1.8}, "reverse at 125 °C": {"log10_per_second": {"HSE06": -7.9, "HISS": -9.9, "r²SCAN": -5.2, "r²SCAN+rVV10": -5.1, "RPBE": -1.4}, "spread_in_decades": 8.5, "rate_over_that_with_D_for_every_moving_H": 2.1}, "reverse at 400 °C": {"log10_per_second": {"HSE06": 0.9, "HISS": -0.3, "r²SCAN": 2.4, "r²SCAN+rVV10": 2.5, "RPBE": 4.7}, "spread_in_decades": 5.0, "rate_over_that_with_D_for_every_moving_H": 1.7}}, "electrons_in_HSE06": {"gap of amorphous In₂O₃, eV": 2.04, "start": {"iao_charges": {"H251": 0.09, "H252": -0.01, "In17": 1.19, "O126": -0.77}}, "top": {"iao_charges": {"H251": -0.15, "H252": 0.22, "In17": 1.2, "O126": -0.77}}, "end": {"iao_charges": {"H251": -0.22, "H252": 0.35, "In17": 1.15, "O126": -0.8}, "localised orbitals over the valence edge of amorphous In₂O₃": [{"eV": 0.32, "spin": "both", "filling": 1.0, "largest_shares": {"H251": 0.24, "O220": 0.18, "O120": 0.07, "O225": 0.05}}]}}, "ends_in_HSE06": {"start": [{"atom": "H251", "bonds_angstrom": {"H252": 0.751}}, {"atom": "H252", "bonds_angstrom": {"H251": 0.751}}, {"atom": "In17", "bonds_angstrom": {"O91": 2.092, "O102": 2.168, "O225": 2.175, "O203": 2.191, "O126": 2.292, "O120": 2.309}}, {"atom": "O126", "bonds_angstrom": {"Hf146": 1.985, "Hf156": 2.118, "In17": 2.292}, "bond_angles_degrees": [97.9, 100.2, 133.5]}], "end": [{"atom": "H251", "bonds_angstrom": {"In21": 1.846, "In17": 1.933}, "bond_angles_degrees": [156.2]}, {"atom": "H252", "bonds_angstrom": {"O225": 0.997}}, {"atom": "In17", "bonds_angstrom": {"H251": 1.933, "O91": 2.085, "O102": 2.14, "O203": 2.194, "O120": 2.313, "O126": 2.491}}, {"atom": "O126", "bonds_angstrom": {"Hf146": 1.987, "Hf156": 2.153, "In17": 2.491}, "bond_angles_degrees": [96.4, 97.6, 134.7]}]}, "near_atoms_in_HSE06_angstrom": {"start": {"H252": [0.14, 1.97, -0.34], "H251": [-0.39, 2.24, 0.12], "O126": [-0.67, -0.85, 0.73], "In17": [-1.96, 0.56, -0.54], "Hf156": [0.25, 0.55, 2.03], "O225": [-0.53, -0.15, -2.01], "In21": [1.48, 0.44, -1.62], "O203": [-1.55, 1.43, 1.43], "O89": [2.23, -1.24, -0.43], "O113": [1.87, 1.12, 0.69], "O55": [1.39, -1.1, 2.4], "In38": [0.98, -2.82, -0.59], "Hf146": [-2.02, -2.28, 1.0], "O91": [-2.96, -1.27, -0.68], "O90": [-1.07, -3.21, -0.77], "O120": [-1.74, 2.24, -2.11], "O220": [1.4, 2.47, -2.27], "In1": [-1.79, -2.07, -2.43], "In3": [-0.18, 3.69, -1.74], "O180": [-1.26, -2.48, 3.04], "O102": [-3.69, 1.82, -0.14], "Hf139": [2.31, 3.18, 1.17], "O237": [0.96, 4.23, -0.05], "In46": [-1.48, 1.1, -3.8], "O106": [-3.51, -1.34, 2.12], "O185": [-2.01, 4.05, -0.21], "O190": [-1.01, 3.93, 2.17], "O57": [-2.7, -0.64, -3.57], "In13": [-3.01, -5.18, 0.19], "O64": [-3.1, 1.49, -5.2], "In8": [-4.46, -1.47, -4.19], "O239": [4.44, -2.58, -3.97], "In48": [-2.41, 0.01, -6.51], "O79": [-3.53, -1.83, -6.11], "O122": [-2.75, -1.52, -8.78], "In2": [-4.86, -1.37, -7.99], "O101": [2.0, 2.66, -10.17], "In35": [4.4, 0.97, -10.1], "O216": [-4.89, -0.22, -10.57]}, "top, those over 0.1 Å from the start": {"H252": [0.0, 0.0, 0.0], "H251": [0.25, 0.85, -0.23], "O126": [-0.58, -0.93, 0.71], "Hf156": [0.31, 0.67, 2.07], "O225": [-0.61, -0.24, -2.17], "In21": [1.42, 0.44, -1.76], "O203": [-1.45, 1.46, 1.3], "O89": [2.16, -1.16, -0.41], "O113": [2.08, 1.21, 0.93], "O237": [0.91, 4.09, 0.02], "O57": [-2.78, -0.67, -3.63]}, "end, those over 0.1 Å from the start": {"H252": [-0.3, -1.17, -0.72], "H251": [-0.18, 0.89, -0.98], "O126": [-0.66, -0.98, 0.77], "In17": [-2.05, 0.54, -0.63], "O225": [0.01, -1.48, -1.61], "In21": [1.54, 0.49, -1.51], "O203": [-1.48, 1.45, 1.28], "O89": [2.43, -1.26, -0.41], "In38": [1.18, -2.89, -0.61], "Hf146": [-2.04, -2.37, 1.09], "O91": [-2.92, -1.35, -0.55], "O90": [-1.31, -3.64, -0.62], "In1": [-1.78, -2.43, -2.33], "In3": [-0.17, 3.61, -1.66], "O237": [0.92, 4.1, 0.04], "In46": [-1.55, 1.22, -3.95], "O57": [-2.28, -0.46, -2.92], "In13": [-2.81, -5.1, 0.0], "O64": [-3.38, 0.98, -4.97], "In8": [-4.05, -0.96, -4.0], "O239": [4.24, -2.59, -3.82], "In48": [-2.44, -0.12, -6.66], "O79": [-3.3, -1.82, -5.77], "O122": [-2.82, -1.46, -8.61], "In2": [-5.13, -1.15, -8.27], "O101": [2.08, 2.57, -10.18], "In35": [4.11, 1.13, -10.11], "O216": [-5.03, -0.24, -10.38]}}, "other_routes_in_r²SCAN": ["Its top lies 0.40 eV over the given one's, and in it O225–H252 also forms."], "run_times": ["r²SCAN relaxation in our DFT code (250 atoms): 114 s on 16 vCPUs (AMD EPYC).", "r²SCAN single point with a search for lower states in our DFT code, 4 runs (250 to 252 atoms): 163 to 223 s each on 32 vCPUs (AMD EPYC, Intel Xeon).", "sketches of the reaction's routes from a model of springs: 4 s on 2 vCPUs (AMD EPYC).", "searches for saddles and their ends with a learned potential, and not DFT (252 atoms): 101 s on one shared H100.", "r²SCAN single point in our DFT code, 4 runs (252 atoms): 60 to 136 s each on 16 vCPUs (AMD EPYC, Intel Xeon).", "r²SCAN relaxation of a reaction's end in our DFT code, 8 runs (252 atoms): 146 to 520 s each on 16 vCPUs (AMD EPYC, Intel Xeon).", "search of the reaction's routes with the learned potential PET-MAD (252 atoms): 445 s on 16 vCPUs (Intel Xeon).", "r²SCAN elastic band in our DFT code, 2 runs (252 atoms): 1,354 to 3,172 s each on 32 vCPUs (Intel Xeon).", "HSE06 relaxation in our DFT code (250 atoms): 29 s on one H200.", "HSE06 single point with a search for lower states in our DFT code, 4 runs (250 to 252 atoms): 55 to 63 s each on one H200.", "HSE06 relaxation of a reaction's end in our DFT code, 2 runs (252 atoms): 20 to 23 s each on one H200.", "HSE06 elastic band in our DFT code (252 atoms): 185 s on one H200.", "HISS single point with a search for lower states in our DFT code, 4 runs (250 to 252 atoms): 73 to 83 s each on one H200.", "RPBE single point with a search for lower states in our DFT code, 4 runs (250 to 252 atoms): 81 to 153 s each on 32 vCPUs (AMD EPYC, Intel Xeon).", "r²SCAN+rVV10 single point with a search for lower states in our DFT code, 4 runs (250 to 252 atoms): 108 to 209 s each on 32 vCPUs (AMD EPYC, Intel Xeon).", "r²SCAN displacements of hydrogen in our DFT code, 3 runs (252 atoms): 427 to 695 s each on 16 vCPUs (AMD EPYC, Intel Xeon)."]}